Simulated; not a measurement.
{"formula": "Hf3SnCN", "space_group": "P-3m1", "property": "Bader charges", "method": {"name": "r²SCAN, with Bader's analysis of the density", "program": "our DFT code", "known_error": "In our tests on over 100 crystals, our DFT code's and VASP's mean charges of an element differed by 0.01 e in the median, and by about 0.3 e at most, in perchlorates, where our DFT code's match a calculation with all the electrons."}, "notes": ["Sites are numbered by element in the order of the structure's list, and are given only where an element's atoms differ by 0.05 e or more.", "A Bader charge is not an oxidation state: in a salt it's usually smaller, and in an alloy it also counts how the atoms share the space.", "Our own script averages the atoms' charges, and gives any maximum of the density on a bond between two like atoms of a non-metal or metalloid to those atoms.", "Electrons between the atoms, as in an electride, count as an atom's unless the density has a maximum there.", "The values leave out spin–orbit coupling."], "values": {"mean_charges_e": {"Hf": 1.71, "Sn": -0.97, "C": -2.17, "N": -1.99}, "charges_of_unlike_sites_e": {"Hf1": 1.97, "Hf2": 2.12, "Hf3": 1.66, "Hf4": 1.43}, "mean_basin_volumes_Å3": {"Hf": 13.1, "Sn": 26.3, "C": 13.6, "N": 12.4}}, "structure": {"cell": {"a": 3.262, "c": 19.864}, "sites": [["Hf", "1a", 0, 0, 0], ["Hf", "1b", 0, 0, 0.5], ["Hf", "2d", "1/3", "2/3", 0.1291], ["Hf", "2d", "1/3", "2/3", 0.3698], ["Sn", "2c", 0, 0, 0.2503], ["C", "2d", "1/3", "2/3", 0.9306], ["N", "2d", "1/3", "2/3", 0.5632]], "relaxed_in": "r²SCAN", "starting_structure": "a calculated one from the Open Quantum Materials Database"}, "ground_state": {"method": "r²SCAN", "program": "our DFT code", "energy_above_hull_meV_per_atom": 54, "magnetic_order": "none"}, "run_times": {"this_property": ["Our DFT code, r²SCAN single point with Bader charges (12 atoms, 450 k-points): 95 s on 4 vCPUs (Intel Xeon)."]}}